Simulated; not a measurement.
{"formula": "BaZnSi2", "space_group": "Pnma", "property": "electric field gradients and quadrupole couplings", "method": {"name": "r²SCAN", "program": "dft", "known_error": "In our tests on 74 crystals, 83 quadrupole couplings of various elements lay typically 10% from the measured ones, and within 25% four times in five, though small ones can be far off."}, "notes": ["The gradients are for atoms at rest. Vzz is the tensor's principal value of largest size. A coupling is the size of eQVzz/h, for the isotope's tabulated quadrupole moment Q (Stone, IAEA, INDC(NDS)-0833, 2021). A site's number counts its element's sites in the structure's order."], "caution": "Some of these results are doubtful; see the notes after them.", "structure": {"cell": {"a": 14.728, "b": 4.388, "c": 11.161}, "sites": [["Ba", "4c", 0.0538, 0.25, 0.2406], ["Ba", "4c", 0.3003, 0.25, -0.001], ["Zn", "4c", 0.0626, 0.25, 0.9378], ["Zn", "4c", 0.3075, 0.25, 0.2978], ["Si", "4c", 0.0275, 0.25, 0.5333], ["Si", "4c", 0.1146, 0.25, 0.7111], ["Si", "4c", 0.2799, 0.25, 0.7033], ["Si", "4c", 0.3731, 0.25, 0.5163]], "relaxed_in": "r²SCAN", "starting_structure": "a calculated one from the Alexandria database"}, "values": {"sites": {"Ba1": {"Vzz_1e21_V_per_m2": -3.52, "asymmetry": 0.94, "isotope": "137Ba", "quadrupole_coupling_size_MHz": 20.1, "highest_NQR_line_MHz": 11.4}, "Ba2": {"Vzz_1e21_V_per_m2": -1.78, "asymmetry": 0.41, "isotope": "137Ba", "quadrupole_coupling_size_MHz": 10.1, "highest_NQR_line_MHz": 5.21}, "Zn1": {"Vzz_1e21_V_per_m2": 3.45, "asymmetry": 0.01, "Vzz_axis": "at 80° to its shortest bond (to Si)", "isotope": "67Zn", "quadrupole_coupling_size_MHz": 10.2, "highest_NQR_line_MHz": 3.05}, "Zn2": {"Vzz_1e21_V_per_m2": 1.08, "asymmetry": 0.61, "Vzz_axis": "along b", "isotope": "67Zn", "quadrupole_coupling_size_MHz": 3.18, "highest_NQR_line_MHz": 0.898}, "Si1": {"Vzz_1e21_V_per_m2": -4.19, "asymmetry": 0.74}, "Si2": {"Vzz_1e21_V_per_m2": 1.1, "asymmetry": 0.08}, "Si3": {"Vzz_1e21_V_per_m2": -3.39, "asymmetry": 0.5}, "Si4": {"Vzz_1e21_V_per_m2": 2.87, "asymmetry": 0.61}}}, "ground_state": {"method": "r²SCAN", "program": "dft", "energy_above_hull_meV_per_atom": 59, "magnetic_order": "none"}, "notes_on_the_results": {"notes": ["At Ba1, Ba2, Si1, Si2, Si3 and Si4, a coarser mesh of k-points may change the gradient by up to a quarter, or by 0.04 × 10²¹ V/m² where it is small.", "Where the asymmetry is near 1, Vzz's sign and axis say little."]}, "run_times": {"this_property": ["r²SCAN single point with electric field gradients, 2 runs (32 atoms): 19 s (144 k-points) and 48 s (84 k-points) on 16 vCPUs."]}}